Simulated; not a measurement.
{"formula": "Sr2NdCu2GaO7", "space_group": "Ima2", "property": "magnetic ground state among collinear orders", "method": {"name": "r²SCAN+U (U = 3 eV on Cu)", "program": "our DFT code", "known_error": "It can choose the wrong order, or give one to a crystal that really has none, and on three antiferromagnets of divalent Cu in our tests, r²SCAN with a U made the strongest coupling 1.3 to 1.9 times the measured one. Its competing phases and elements may have used one too. Put on one zero, their energies agreed within 0.13 meV per atom in nine of ten, but about one magnetic run in fifty ended in another state."}, "notes": ["The moments are spins alone, and a site's is that within a sphere whose radius is about 0.4 of its atom's shortest bond.", "Nd is calculated as trivalent, with its 4f electrons held in the core, so their moment and levels are left out. Its PAW file is pslibrary's, regenerated with an added f projector that was set by agreement with VASP.", "In our tests on ten oxides and oxychlorides of divalent Cu, the gap in r²SCAN with a U missed measured ones by 0.4 eV on average, and was from 1.0 too narrow to 0.4 too wide."], "caution": "Some of these results are doubtful; see the notes after them.", "values": {"magnetic_order_without_4f_moments": "antiferromagnetic", "kind_of_order_is_decided_in_this_method": true, "net_moment_without_4f_moments_μB_per_formula_unit": 0.0, "site_moments_without_4f_moments_μB": {"Cu": [0.6, -0.6]}, "list_of_orders": [{"order": "spins opposed in all of the Cu–Cu pairs at 3.58 Å, all at 3.89 Å, all at 3.90 Å and all at 7.89 Å", "energy_meV_per_magnetic_atom": -164}, {"order": "the ground state's order (spins opposed in all of the Cu–Cu pairs at 3.58 Å, all at 3.89 Å, all at 3.90 Å and none at 7.89 Å)", "energy_meV_per_magnetic_atom": -164}, {"order": "spins opposed in none of the Cu–Cu pairs at 3.58 Å, all at 3.89 Å, all at 3.90 Å and all at 7.89 Å", "energy_meV_per_magnetic_atom": -161}, {"order": "spins opposed in none of the Cu–Cu pairs at 3.58 Å, all at 3.89 Å, all at 3.90 Å and none at 7.89 Å", "energy_meV_per_magnetic_atom": -161}, {"order": "parallel spins", "energy_meV_per_magnetic_atom": 0}]}, "structure": {"cell": {"a": 22.952, "b": 5.552, "c": 5.443}, "sites": [["Sr", "8c", 0.1522, 0.0177, 0], ["Nd", "4a", 0, 0, 0.0037], ["Cu", "8c", 0.0769, 0.501, 0.004], ["Ga", "4b", 0.25, 0.5709, 0.9649], ["O", "4b", 0.25, 0.6248, 0.6206], ["O", "8c", 0.0659, 0.2479, 0.2525], ["O", "8c", 0.0685, 0.7506, 0.7549], ["O", "8c", 0.1773, 0.0475, 0.5293]], "relaxed_in": "r²SCAN+U (U = 3 eV on Cu)", "starting_structure": "a calculated one from the Materials Project"}, "ground_state": {"method": "r²SCAN+U", "program": "our DFT code", "energy_above_hull_meV_per_atom": 0}, "notes_on_the_results": {"notes": ["By their coarse meshes of k-points, the list's energies can be several meV off.", "Spins are opposed in all of the Cu–Cu pairs at 3.53 Å and in all at 3.88 Å. The pairs that O bridges at over 140° are Cu–O–Cu at 3.88 Å (169°) and 3.90 Å (165°), all opposed.", "This is the lowest state found from 14 collinear starts. The list's distances and energies, per Cu, are from rougher runs with fewer k-points, on the structure relaxed from parallel spins. With the two compared states relaxed and with the full k-points, this state lies 168 meV per Cu below parallel spins. The list leaves out further states, from −110 up. In the list, the state at 0 is a metal.", "The electrons with a U may settle in several states, and this is the lowest that a search found in this cell."]}}